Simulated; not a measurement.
{"formula": "RbPb2NpCl8", "space_group": "P2/m", "property": "orbital make-up of the electronic states", "method": {"name": "r²SCAN+U (U = 1 eV on Np), with Löwdin's projections of the states", "program": "dft", "known_error": "We haven't tested it with a U on an f shell, and without a U another choice of orbitals often changes a share by 10 to 60% of itself, and typically moves a centre by 0.1 eV, or by 0.3 for an early metal's d and 0.7 for a metal's p."}, "notes": ["The DFT code projects the states on free atoms' orbitals, made orthogonal by Löwdin's method, and our own script averages over energy, so counts and shares are approximate.", "A shell's centre is the mean energy of the middle 80% of its filled states, over all its element's atoms, and its marks are the means around their 10% and 90% points. Its count includes its share of the bonds, so a formally empty shell has one too.", "Energies are from the valence-band top, and states are counted down to −12 eV, or −17 for Rb 4p, Pb 6s, Pb 6p, Np 6d and Cl 3p. A shell may have gaps between its marks, so its centre is a mean and needn't be a level. Weight in a distant band can pull a mark far out, and the centre too.", "The U lowers the filled states of the shell that it acts on and raises the empty ones, so these figures depend on its size.", "In reality the 5f states of Np are much changed by spin–orbit coupling and by correlation, which are left out, so their figures are only a rough guide.", "The shares of the highest filled and the lowest empty state are means over any states that are degenerate with them. Those within 0.3 eV can differ, since a flatter band nearby can outweigh that state.", "The rest of the states lies in shells that aren't named, such as most elements' outer s, or in no orbital, as between the atoms. Most metals' empty p shells aren't projected on, so their neighbours' counts and shares take in part of that weight.", "The d shell of Np is wide enough to take in part of the neighbours' states, so its weight in the filled states can be too high.", "These states are calculated without spin–orbit coupling, which would split Pb 6p and Rb 4p.", "The remaining notes are on the crystal's structure and ground state.", "The ground state's moments on neptunium are the spins alone, without the orbital moments that spin–orbit coupling brings. The real moments on neptunium, and their order, may be quite different, or they may vanish.", "With spin–orbit coupling a gap in r²SCAN+U is usually too narrow, so it needn't be nearer the real one than the gap without.", "r²SCAN+U can choose the wrong magnetic order, or give one to a crystal that really has none."], "caution": "The crystal's structure or ground state is in some doubt; see the notes after the results.", "structure": {"cell": {"a": 6.725, "b": 9.026, "c": 6.701, "beta": 90.71}, "sites": [["Rb", "1a", 0, 0, 0], ["Pb", "2l", 0.5, 0.2467, 0.5], ["Np", "1b", 0, 0.5, 0], ["Cl", "2m", 0.2686, 0, 0.6128], ["Cl", "2n", 0.2449, 0.5, 0.6664], ["Cl", "4o", 0.2495, 0.2837, 0.1478]], "relaxed_in": "r²SCAN+U (U = 1 eV on Np)", "starting_structure": "a calculated one from the Alexandria database"}, "values": {"filled_shells": {"Rb 4p": {"electrons_per_atom": 6.0, "centre_eV": -10.08, "lower_mark_eV": -10.1, "upper_mark_eV": -10.0}, "Pb 6s": {"electrons_per_atom": 2.0, "centre_eV": -7.28, "lower_mark_eV": -8.6, "upper_mark_eV": -1.9}, "Pb 6p": {"electrons_per_atom": 1.2, "centre_eV": null, "lower_mark_eV": null, "upper_mark_eV": -3.1}, "Np 6d": {"electrons_per_atom": 1.6, "centre_eV": null, "lower_mark_eV": null, "upper_mark_eV": -2.7}, "Np 5f": {"electrons_per_atom": 4.2, "centre_eV": -0.31, "lower_mark_eV": -1.9, "upper_mark_eV": -0.1}, "Cl 3p": {"electrons_per_atom": 5.5, "centre_eV": -2.97, "lower_mark_eV": -4.1, "upper_mark_eV": -2.1}}, "shares_within_0.3_eV_of_the_valence_band_top_percent": {"Np 5f": 90, "Cl 3p": 8, "Pb 6p": 1, "the rest": 1}, "shares_within_0.3_eV_of_the_conduction_band_bottom_percent": {"Pb 6p": 72, "Np 5f": 10, "Cl 3p": 5, "Np 6d": 3, "the rest": 10}, "shares_of_the_highest_filled_state_percent": {"Np 5f": 84, "Cl 3p": 14, "Pb 6s": 2, "the rest": 1}, "shares_of_the_lowest_empty_state_percent": {"Pb 6p": 82, "Cl 3p": 3, "Np 6d": 2, "the rest": 13}, "other_spins_edge_below_the_valence_band_top_eV": 1.45, "other_spins_edge_above_the_conduction_band_bottom_eV": 0.02, "top_and_bottom_have_opposite_spins": false}, "ground_state": {"method": "r²SCAN+U", "program": "dft", "energy_above_hull_meV_per_atom": 69, "magnetic_order": "ferromagnetic", "kind_of_order_is_decided_in_this_method": false}, "notes_on_the_results": {"notes": ["Part of Pb 6p lies far down, among the s bands, which pull its lower mark down to −15.2 eV, and can pull its centre too, which comes out at −5.31 eV, so neither is given as a value.", "Part of Np 6d lies far down, among the s bands, which pull its lower mark down to −15.3 eV, and can pull its centre too, which comes out at −5.59 eV, so neither is given as a value.", "The highest energy at which Rb 4p holds most of the states is −10.02 eV, and the next band begins 1.75 eV above that.", "The remaining notes are on the crystal's structure and ground state.", "The magnetic order is undecided, since the lowest states are too close to rank with confidence.", "The gap depends on the order: in r²SCAN+U and on the same k-points, another state, with opposed spins and no net moment, has a gap that is 0.06 eV wider.", "The electrons with a U may settle in several states, and this is the lowest that a search found in this cell."]}, "run_times": {"this_property": ["r²SCAN+U single point with density of states (12 atoms, 48 k-points, 486-point k-mesh for the density of states, spin-polarised): 2.1 min on 16 vCPUs (Intel Xeon)."]}}